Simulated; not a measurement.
{"material": "amorphous Si₄₅La₂₈Al₂₇ oxide", "family": "silicate glasses and oxynitrides", "design": {"base": "Si", "second": "La", "second_percent": 28, "third": "Al", "third_percent": 27, "fourth": null, "fourth_percent": 0, "nitrogen": 0}, "nominal_atomic_percent": {"Al": 9.91, "La": 10.28, "O": 63.3, "Si": 16.51}, "method": "One cell of this glass, which learned potentials quenched from the melt and DFT then relaxed. One cell's values scatter about the glass's. Springs kept the hot anions from pairing. So fast a quench leaves more disorder than a real glass has, and the composition may really crystallise or unmix. VASP then calculated the cells in r²SCAN+rVV10 at one k-point, without spin. A cell counts as relaxed if no force is over 0.15 eV/Å. A learned potential proposes how the ions follow a strain or a field, and directions in which it slides are pinned. That can leave one cell's modulus a fifth too high. The moduli are Voigt's averages, an upper bound. Neighbours are counted within 1.32 times the cation's usual distance to its three nearest anions, and their means are over the cations. The mean bond length averages each kind of bond's median. The formation energy is from the elements' crystals and molecules, whose runs had their own cutoff and k-meshes, with no correction. The electrons' responses are plain r²SCAN's. The spectrum is of independent electrons on a finer mesh, with the empty bands raised by HSE06's shift. Tauc's line is fitted where α is 30,000 to 200,000 per cm, and no gap is given where it ends well below the cells' lowest transitions. The index is at 633 nm, from ε∞ in a finite field, with that spectrum's dispersion.", "check_against_measurements": {"summary": "Against measurements on dense films and bulk glasses of oxides and oxynitrides, this method's mean error, and its root-mean-square error in a change, were: density 1% low and 5% (45 cases); Young's modulus 18% low and 21% (29 cases); index 1% high and 3% (34 cases); dielectric constant κ 3% low and 37% (76 cases); Tauc gap 13% low and 23% (31 cases, and 1 with no value). Over amorphous materials of all sorts, they were 1% high and 2% for 50 bond lengths, and 1% high and 13% for 53 coordination numbers. No formation energy or thermal conductivity was compared.", "properties": {"density": {"bar": "met", "least_change_taken_as_resolved": "12%"}, "Young's modulus": {"bar": "missed, with an error in a change of 21% (23% among films), against a bar of 11% and 64% for predicting no change", "least_change_taken_as_resolved": "26%"}, "refractive index": {"bar": "missed, with an error in a change of 4.1% among films, against a bar of 3.5% and 19% for predicting no change", "least_change_taken_as_resolved": "7%"}, "dielectric constant κ": {"bar": "missed, with an error in a change of 37% (45% among films), against a bar of 15% and 90% for predicting no change", "least_change_taken_as_resolved": "45%"}, "Tauc gap": {"bar": "missed, with an error in a change of 23%, against a bar of 9% and 39% for predicting no change", "least_change_taken_as_resolved": "26%"}, "mean bond length": {"bar": "missed, with an error in a change of 2.7% among films, against a bar of 2% and 22% for predicting no change", "least_change_taken_as_resolved": "4%"}, "mean coordination number": {"bar": "missed, with an error in a change of 13% (15% among films), against a bar of 10% and 69% for predicting no change", "least_change_taken_as_resolved": "17%"}}}, "atoms_in_the_cell": {"Al": 10, "La": 10, "O": 62, "Si": 16}, "density_g_per_cm3": 3.859, "youngs_modulus_gpa": 77.388, "mean_coordination": 4.889, "mean_bond_length_angstrom": 2.0, "formation_energy_ev_per_atom": -3.268, "static_dielectric_constant": 11.106, "refractive_index": 1.712, "tauc_gap_ev": 6.456, "bulk_modulus_gpa": 70.222, "shear_modulus_gpa": 29.395, "electronic_dielectric_constant": 2.885, "hse06_gap_between_levels_at_gamma_ev": 5.472, "failures": [], "structure_from_the_learned_potential": {"cubic_cell_side_angstrom": 11.031, "positions_angstrom": {"Al": [[0.706, 0.789, 7.447], [3.097, 7.756, 7.704], [9.62, 4.715, 10.542], [4.464, 10.375, 4.779], [10.709, 1.621, 10.136], [6.171, 10.692, 9.112], [6.494, 1.084, 6.233], [2.781, 8.082, 4.848], [9.849, 10.054, 2.646], [4.519, 3.089, 0.675]], "La": [[6.936, 5.414, 2.517], [10.35, 7.784, 9.827], [2.911, 5.278, 10.077], [8.196, 9.162, 6.571], [7.969, 1.982, 1.379], [9.766, 4.136, 7.494], [2.145, 3.658, 6.75], [3.007, 5.273, 2.82], [5.831, 5.576, 6.26], [2.566, 0.064, 10.583]], "O": [[0.156, 10.612, 6.296], [0.8, 1.608, 0.475], [4.633, 2.796, 9.941], [4.935, 6.778, 2.565], [0.541, 0.444, 9.163], [3.054, 4.012, 0.99], [10.041, 3.197, 9.848], [7.966, 4.54, 0.185], [4.332, 4.131, 7.676], [9.115, 9.651, 1.027], [2.033, 9.374, 0.904], [9.306, 0.809, 10.695], [6.624, 7.019, 4.52], [10.616, 5.629, 0.58], [8.178, 1.74, 5.713], [1.689, 1.02, 2.802], [3.311, 6.969, 6.131], [2.28, 7.669, 3.21], [0.209, 9.777, 3.687], [2.28, 6.709, 0.856], [3.72, 1.425, 1.084], [5.775, 2.085, 4.883], [7.788, 4.354, 5.893], [10.045, 7.899, 7.386], [0.942, 8.119, 5.614], [0.041, 3.155, 2.492], [3.593, 2.604, 3.486], [10.923, 5.607, 3.229], [7.024, 10.792, 7.54], [5.748, 9.048, 9.461], [3.081, 9.495, 7.814], [9.499, 5.808, 9.194], [0.078, 7.841, 1.737], [2.471, 1.052, 7.457], [5.444, 4.788, 0.312], [0.167, 2.395, 7.134], [4.353, 6.973, 8.707], [8.843, 9.422, 9.45], [6.4, 10.452, 4.927], [8.637, 9.697, 3.91], [0.254, 5.643, 6.508], [5.129, 4.536, 4.125], [4.473, 0.249, 8.992], [1.55, 4.128, 4.457], [6.352, 8.998, 2.736], [7.185, 0.447, 2.569], [4.612, 0.157, 6.328], [6.061, 2.105, 7.667], [6.59, 4.292, 8.925], [7.961, 3.375, 3.372], [4.152, 0.057, 3.257], [2.5, 9.885, 5.067], [8.75, 6.681, 2.148], [1.419, 7.372, 8.203], [6.66, 7.498, 7.488], [6.702, 6.664, 10.026], [5.69, 2.942, 2.109], [4.498, 8.6, 4.515], [9.995, 3.568, 4.891], [1.527, 4.371, 8.729], [10.081, 0.794, 2.357], [7.027, 0.015, 10.622]], "Si": [[0.397, 1.631, 2.056], [5.592, 7.842, 3.567], [0.859, 9.768, 5.128], [6.671, 5.079, 10.348], [3.662, 10.991, 7.602], [1.748, 7.996, 1.685], [5.896, 7.588, 8.932], [3.288, 1.228, 2.655], [0.381, 7.183, 6.891], [7.15, 10.199, 3.489], [0.08, 4.1, 3.836], [5.358, 3.202, 8.546], [5.188, 2.952, 3.721], [8.545, 10.399, 10.715], [10.293, 6.423, 1.969], [8.359, 3.141, 4.928]]}}, "structure_relaxed_by_dft": {"cubic_cell_side_angstrom": 11.009, "positions_angstrom": {"Al": [[0.68, 0.76, 7.44], [3.141, 7.726, 7.679], [9.589, 4.736, 10.559], [4.53, 10.378, 4.738], [10.74, 1.638, 10.111], [6.151, 10.731, 9.029], [6.51, 1.085, 6.211], [2.785, 8.098, 4.858], [9.904, 9.838, 2.53], [4.506, 3.118, 0.678]], "La": [[6.863, 5.388, 2.521], [10.268, 7.796, 9.827], [2.891, 5.363, 10.091], [8.27, 9.18, 6.522], [8.001, 1.969, 1.348], [9.662, 4.117, 7.503], [2.108, 3.618, 6.789], [2.928, 5.274, 2.851], [5.791, 5.62, 6.279], [2.605, 0.069, 10.565]], "O": [[0.095, 10.534, 6.336], [0.829, 1.614, 0.488], [4.723, 2.764, 9.955], [4.852, 6.753, 2.572], [0.611, 0.438, 9.166], [3.049, 4.062, 0.994], [10.01, 3.203, 9.917], [7.928, 4.561, 0.211], [4.329, 4.068, 7.638], [9.128, 9.524, 0.856], [1.935, 9.423, 0.954], [9.337, 0.79, 10.624], [6.569, 7.002, 4.499], [10.488, 5.757, 0.608], [8.177, 1.737, 5.694], [1.67, 1.023, 2.852], [3.342, 6.941, 6.101], [2.265, 7.681, 3.226], [0.203, 9.744, 3.725], [2.123, 6.757, 0.858], [3.681, 1.468, 1.091], [5.777, 2.066, 4.862], [7.73, 4.346, 5.882], [10.063, 7.84, 7.388], [0.975, 8.072, 5.642], [10.932, 3.061, 2.511], [3.581, 2.604, 3.494], [0.019, 5.555, 3.189], [7.022, 10.762, 7.465], [5.729, 9.087, 9.417], [3.091, 9.459, 7.775], [9.46, 5.784, 9.18], [10.992, 7.925, 1.886], [2.435, 1.025, 7.315], [5.398, 4.843, 0.283], [0.1, 2.368, 7.207], [4.421, 6.952, 8.657], [8.818, 9.449, 9.281], [6.433, 10.43, 4.848], [8.634, 9.588, 3.768], [0.283, 5.572, 6.537], [5.095, 4.532, 4.161], [4.435, 0.287, 8.917], [1.54, 4.008, 4.462], [6.3, 8.96, 2.67], [7.172, 0.416, 2.47], [4.647, 0.155, 6.293], [6.121, 2.083, 7.684], [6.58, 4.345, 8.887], [7.933, 3.361, 3.352], [4.141, 0.053, 3.226], [2.485, 9.89, 5.095], [8.719, 6.631, 2.396], [1.481, 7.302, 8.213], [6.736, 7.512, 7.482], [6.733, 6.713, 10.032], [5.674, 2.98, 2.107], [4.486, 8.612, 4.505], [9.949, 3.599, 4.906], [1.569, 4.307, 8.805], [10.081, 0.633, 2.262], [7.038, 0.064, 10.523]], "Si": [[0.375, 1.554, 2.053], [5.547, 7.83, 3.541], [0.849, 9.734, 5.156], [6.653, 5.121, 10.325], [3.64, 10.966, 7.524], [1.677, 8.041, 1.738], [5.942, 7.623, 8.908], [3.263, 1.233, 2.663], [0.423, 7.118, 6.913], [7.158, 10.143, 3.397], [0.072, 4.036, 3.833], [5.382, 3.19, 8.533], [5.171, 2.955, 3.724], [8.538, 10.385, 10.589], [10.243, 6.444, 2.065], [8.32, 3.143, 4.912]]}}, "run_times": ["melt and quench on the learned potential PET-MAD-S 1.6 (with VASP's single points, to correct its pressure), 6 runs (98 to 101 atoms): 6,202 to 7,200 s each on 4 vCPUs (AMD EPYC).", "r²SCAN+rVV10 relaxation in VASP, 6 runs (98 to 101 atoms): 525 to 1,552 s each on 16 vCPUs (AMD EPYC, Intel Xeon).", "r²SCAN response to a field in VASP, 4 runs (98 to 101 atoms): 1,624 to 2,816 s each on 16 vCPUs (AMD EPYC).", "r²SCAN+rVV10 force constants in VASP, 4 runs (98 to 101 atoms): 657 to 1,171 s each on 16 vCPUs (AMD EPYC, Intel Xeon).", "r²SCAN+rVV10 elastic constants in VASP, 6 runs (98 to 101 atoms): 1,009 to 3,169 s each on 16 vCPUs (AMD EPYC).", "HSE06 levels in VASP, 4 runs (98 to 101 atoms): 233 to 330 s each on 16 vCPUs (AMD EPYC).", "r²SCAN optical spectrum in VASP, 4 runs (98 to 101 atoms): 584 to 1,912 s each on 16 vCPUs (AMD EPYC)."]}